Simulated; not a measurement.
{"formula": "Ac3PaP2N8", "space_group": "P-3m1", "property": "Bader charges", "method": {"name": "r²SCAN, with Bader's analysis of the density", "program": "our DFT code", "known_error": "In our tests on over 100 crystals, our DFT code's and VASP's mean charges of an element differed by 0.01 e in the median, and by about 0.3 e at most, in perchlorates, where our DFT code's match a calculation with all the electrons."}, "notes": ["Sites are numbered by element in the order of the structure's list, and are given only where an element's atoms differ by 0.05 e or more.", "A Bader charge is not an oxidation state: in a salt it's usually smaller, and in an alloy it also counts how the atoms share the space.", "Our own script averages the atoms' charges, and gives any maximum of the density on a bond between two like atoms of a non-metal or metalloid to those atoms.", "The values leave out spin–orbit coupling.", "The remaining notes are on the crystal's structure and ground state.", "Few compounds of Pa have been made, so a missing competing phase is likelier than usual.", "The gap in r²SCAN is typically 20 to 30% too narrow, by our tests.", "With spin–orbit coupling a gap in r²SCAN is usually too narrow, so it needn't be nearer the real one than the gap without."], "structure": {"cell": {"a": 5.752, "c": 7.31}, "sites": [["Ac", "1a", 0, 0, 0], ["Ac", "2d", "1/3", "2/3", 0.3181], ["Pa", "1b", 0, 0, 0.5], ["P", "2d", "1/3", "2/3", 0.7805], ["N", "2d", "1/3", "2/3", 0.9983], ["N", "6i", 0.1793, 0.8207, 0.6892]], "relaxed_in": "r²SCAN", "starting_structure": "a calculated one from the Alexandria database"}, "values": {"mean_charges_e": {"Ac": 2.12, "Pa": 2.59, "P": 3.51, "N": -1.99}, "charges_of_unlike_sites_e": {"Ac1": 2.17, "Ac2": 2.09, "N1": -2.04, "N2": -1.98}, "mean_basin_volumes_Å3": {"Ac": 22.0, "Pa": 15.3, "P": 3.7, "N": 15.1}}, "ground_state": {"method": "r²SCAN", "program": "our DFT code", "energy_above_hull_meV_per_atom": 0, "magnetic_order": "none"}, "run_times": {"this_property": ["Our DFT code, r²SCAN single point with Bader charges (14 atoms, 240 k-points): 51 s on 4 vCPUs (Intel Xeon)."]}}